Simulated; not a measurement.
{"formula": "AgAu2Zn2", "space_group": "C2/m", "property": "relaxed structure and formation energy", "method": {"name": "r²SCAN", "program": "dft", "known_error": "On alloys and other crystals with few anions or none in our tests, it missed measured formation enthalpies by 0.05 eV per atom and volumes by 1.5% on average. Its competing phases and elements may have used any of our builds. Put on one zero, their energies agreed within 0.13 meV per atom in nine of ten, but about one magnetic run in fifty ended in another state."}, "notes": ["A learned potential took the relaxation's first steps, and DFT finished it. No distortion of lower symmetry was looked for, except any that an order of spins or orbitals brings, so the crystal may be unstable against one.", "The values with spin–orbit coupling rest on a further run, with no atom moved. All the others leave it out.", "The hull is built from a list of measured and predicted phases of these elements, in the same method. Most of those were relaxed by a learned potential and then loosely by DFT, which in a few left the potential's cell as it was.", "In our tests the cohesive energies of 22 transition metals missed by 0.4 eV per atom on average, and a compound carries its elements' errors in proportion.", "The states at the Fermi level are averaged over about 0.1 eV.", "The formation energy is relative to fcc Ag, fcc Au and hcp Zn.", "Our list of phases has no other structure of this formula, so none was compared."], "structure": {"cell": {"a": 8.555, "b": 4.081, "c": 5.978, "beta": 129.85}, "sites": [["Ag", "2a", 0, 0, 0], ["Au", "4i", 0.2098, 0, 0.6374], ["Zn", "4i", 0.4167, 0, 0.2199]], "relaxed_in": "r²SCAN", "before_relaxation": {"source": "a calculated one from the Alexandria database", "space_group": "C2/m", "cell": {"a": 8.381, "b": 4.221, "c": 5.875, "beta": 126.98}, "sites": [["Ag", "2a", 0, 0, 0], ["Au", "4i", 0.2112, 0, 0.6378], ["Zn", "4i", 0.4121, 0, 0.2162]]}}, "values": {"formation_energy_eV_per_atom": -0.168, "energy_above_hull_meV_per_atom": 26, "cohesive_energy_eV_per_atom": 2.7, "band_gap_eV": 0.0, "states_at_fermi_level_per_eV_per_atom": 0.23, "unenhanced_sommerfeld_coefficient_mJ_per_K2_per_mol_of_atoms": 0.54, "density_g_per_cm3": 13.11, "volume_Å3_per_atom": 16.02, "magnetic_order": "none", "formation_energy_with_spin_orbit_eV_per_atom": -0.176, "band_gap_with_spin_orbit_eV": 0.0, "states_at_fermi_level_with_spin_orbit_per_eV_per_atom": 0.23, "dimensions_of_bonding": 3, "is_polar": false, "nearest_neighbours_Å": {"Zn–Zn": 2.67, "Au–Zn": 2.69, "Ag–Zn": 2.76}, "neighbours": {"Ag": "6 Zn (4 at 2.76 and 2 at 2.90 Å) and 6 Au (4 at 2.85 and 2 at 3.00 Å) [cuboctahedron]", "Au": "6 Zn at 2.69 to 2.94 Å, 3 Au (1 at 2.83 and 2 at 2.96 Å) and 3 Ag (2 at 2.85 and 1 at 3.00 Å) [cuboctahedron]", "Zn": "3 Zn (1 at 2.67 and 2 at 3.10 Å), 6 Au at 2.69 to 2.94 Å and 3 Ag (2 at 2.76 and 1 at 2.90 Å) [cuboctahedron]"}, "lowest_mixture_of_other_formulas": [{"formula": "AgAuZn", "space_group": "P6_3/mmc", "share_of_atoms": 0.6, "formation_energy_eV_per_atom": -0.169, "structure_is_by_analogy": true}, {"formula": "AuZn", "space_group": "P2_13", "share_of_atoms": 0.4, "formation_energy_eV_per_atom": -0.232, "structure_is_by_analogy": true}], "energy_above_that_mixture_meV_per_atom": 26}, "notes_on_the_results": {"notes": ["The AuZn in the mixture lies 10 meV per atom below a measured form, which is in space group Pm-3m (COD 1510322).", "No lower state came from starting with parallel spins."]}, "run_times": {"relaxation_and_ground_state": ["The learned potential PET-MAD, first guess at the structure, which DFT may not use (5 atoms): 16 s on 4 vCPUs (AMD EPYC).", "r²SCAN single point, 5 runs (5 atoms): from 7 s (120 k-points, spin-polarised) to 15 s (1,080 k-points) on 4 vCPUs (AMD EPYC), summing to 52 s.", "r²SCAN relaxation, 2 runs (5 atoms, 5 steps): 8 s (480 k-points) and 14 s (1,080 k-points) on 16 vCPUs (AMD EPYC).", "r²SCAN single point with band energies (5 atoms, 560 k-points, bands at 710 k-points): 9 s on 16 vCPUs (AMD EPYC).", "r²SCAN single point with density of states (5 atoms, 245 k-points, 1,960-point k-mesh for the density of states): 10 s on 16 vCPUs (AMD EPYC).", "r²SCAN+SOC single point with density of states (5 atoms, 245 k-points, 1,960-point k-mesh for the density of states): 23 s on 16 vCPUs (AMD EPYC).", "Together these used 22 vCPU-minutes."]}}